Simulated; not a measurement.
{"material": "ScRuGe", "space_group": "P-62m (189)", "method": "Plane-wave PAW DFT in our DFT code, on a perfect, fully ordered crystal, which may really be disordered, or stable only at another pressure or temperature. The main method, r²SCAN, relaxed it at 0 K within its space group, and searched its primitive cell for a lower electronic or magnetic state. Its Fermi surface is in r²SCAN, PBEsol, LAK (the meta-GGA of Lebeda, Aschebrock and Kümmel), HSE06 and r²SCAN with spin–orbit coupling, all from that structure and any moments, with no further search. Spin–orbit coupling is left out unless it's named. The interpolated bands were cut into sheets at a row of energies, for a thermal mean at 295 K, and Chambers's formula was summed over the electrons' semiclassical orbits on them, without magnetic breakdown. Except in any section on phonons, the scattering isn't calculated. Every state is assumed to have either the same mean free path λ or the same relaxation time, whose size then cancels from the weak-field Hall coefficient. The Hall tensors for assumed scattering in r²SCAN, PBEsol, LAK, HSE06 and r²SCAN with spin–orbit coupling, at 295 and 0 K, and any bands' parts of them, come instead from further runs, in which our own code summed the weak-field limit of Chambers's formula over the sheets' triangles, with no orbits. Those sheets were cut at the usual accuracy. In r²SCAN and r²SCAN with spin–orbit coupling that sum took a denser row of energies, since its terms change sharply with energy.", "definitions": "The Hall tensor R is that of E = (R B) × J, and is negative for electrons. Its mean is a third of its trace. The Hall density is 1/|eR|, from that mean, and counts the carriers only for a single round pocket. ρλ is the resistivity times an equal path, and its mean is that of the mean conductivity. The Hall mobility is the size of the mean R over the mean resistivity, so in an anisotropic metal it mixes directions. It's left out where the anisotropy is extreme, or puts it above the mobility for every choice of axes. The ballistic conductance is per area of the named plane. x lies along a, y in the plane of a and b, and z at right angles to both.", "tests": "Our tests, as shares of a Hall tensor's largest component (or of 0.5e-10 m³/C, if that is more), for assumed scattering: in the main method, finer meshes and sheets moved about 4,000 metals' tensors at 0 K by a median 0.3%, about one in 100 by over 10%, and the worst by 56%. Our own sum over the triangles stands in for the orbits where the usual sheets failed, where ρλ differs over tenfold between directions, or where the tensors at 0 and 295 K lie very far apart. In PBEsol, VASP with BoltzTraP2 repeated 131 cells of up to 8 atoms within a median 2.5% for equal paths and 5% for equal times, though a tenth were over about 20% off, and the worst 73%. The finer settings moved the mean transverse magnetoresistance at 100 T nm by a median 0.3% of itself and up to 20%, where it's over 0.001%. HSE06's k-mesh is twice as coarse as the others', and neither it nor the phonons' meshes were tested.", "lab_check": "Our Hall coefficients missed their lab check, which was fixed beforehand for equal paths. In 15 nonmagnetic compounds at room temperature, two of them silicides and none an aluminide, the main method's differed from the measured ones by a median 59%, with one sign wrong, and 5 of 14 elements' signs were wrong too. For equal times the compounds' differed by 57%, with no sign wrong. With the phonons' own scattering they differed by 39%, with no sign wrong, in the 14 that gave a value. Most of the measurements are of films or were read off figures, and three doubtful ones were left out. Other studies of three of our worst misses, which we looked for only afterwards, differ from those used by up to tenfold and lie nearer to ours, so these figures may overstate our errors up to twofold.", "series": ["Crystals in P-62m with 1+2 Ge, 3 Sc and 3 X in the primitive cell: Hall coefficients", "Crystals in P-62m with 3 Ru, 3 Sc and 1+2 X in the primitive cell: Hall coefficients"], "doubts": ["Some of these results are doubtful; see the notes after them."], "with_the_phonons'_scattering": "Its phonons weren't calculated, so its stability is unchecked too.", "Hall_coefficient_at_295_K_for_assumed_scattering_1e-10_m3_C": {"r²SCAN": {"equal_mean_free_paths": {"field along a": -6.87, "field along c": 4.7, "mean": -3.02}, "equal_relaxation_times": {"field along a": 1.98, "field along c": 38.5, "mean": 14.1}}, "PBEsol": {"equal_mean_free_paths": {"field along a": -2.96, "field along c": 40.9, "mean": 11.7}, "equal_relaxation_times": {"field along a": 4.08, "field along c": 51.2, "mean": 19.8}}, "LAK": {"equal_mean_free_paths": {"field along a": -16.8, "field along c": -20.1, "mean": -17.9}, "equal_relaxation_times": {"field along a": 2.81, "field along c": 55.0, "mean": 20.2}}, "HSE06": {"equal_mean_free_paths": {"field along a": -25.1, "field along c": -51.4, "mean": -33.9}, "equal_relaxation_times": {"field along a": 2.86, "field along c": 68.9, "mean": 24.9}}, "r²SCAN with spin–orbit coupling": {"equal_mean_free_paths": {"field along a": -8.04, "field along c": -0.527, "mean": -5.54}, "equal_relaxation_times": {"field along a": 2.2, "field along c": 42.6, "mean": 15.7}}}, "its_mean_for_equal_paths": {"sign": "The methods disagree on its sign.", "range_across_methods_1e-10_m3_C": 45.6, "as_percent_of_their_mean_size": 320.0, "equal_times_give_the_opposite_sign_in": ["r²SCAN", "LAK", "HSE06", "r²SCAN with spin–orbit coupling"]}, "from_that_mean": {"PBEsol": {"sign": "as of holes", "Hall_density_1e22_per_cm3": 0.535, "Hall_density_per_atom": 0.0862}}, "by_band_in_r²SCAN_for_equal_paths": {"about": "The bands near the Fermi level, upwards in energy, but for those with next to no part. Two that a screw axis sticks together on a face of the zone count as one.", "bands": [{"percent_of_the_conductivity": 34.1, "part_of_the_mean_Hall_coefficient_1e-10_m3_C": -0.074}, {"percent_of_the_conductivity": 34.7, "part_of_the_mean_Hall_coefficient_1e-10_m3_C": 7.98}, {"percent_of_the_conductivity": 31.2, "part_of_the_mean_Hall_coefficient_1e-10_m3_C": -10.5}, {"percent_of_the_conductivity": 0.1, "part_of_the_mean_Hall_coefficient_1e-10_m3_C": -0.424}, {"percent_of_the_conductivity": 0.0, "part_of_the_mean_Hall_coefficient_1e-10_m3_C": -0.009}]}, "magnetoresistance": {"about": "The rise of the resistivity in a field, in % and to no finer than 0.001, for equal paths. It depends only on the field times the path. A mean is over fields and currents along x, y and z. These values have no lab check.", "transverse_mean": {"r²SCAN": {"100 T nm": 0.82, "1000 T nm": 40.0}, "PBEsol": {"100 T nm": 0.84, "1000 T nm": 41.0}, "LAK": {"100 T nm": 0.91, "1000 T nm": 38.0}, "HSE06": {"100 T nm": 1.1, "1000 T nm": 39.0}, "r²SCAN with spin–orbit coupling": {"100 T nm": 0.89, "1000 T nm": 39.0}}, "longitudinal_mean": {"r²SCAN": {"100 T nm": 0.52, "1000 T nm": 21.0}, "PBEsol": {"100 T nm": 0.49, "1000 T nm": 21.0}, "LAK": {"100 T nm": 0.51, "1000 T nm": 17.0}, "HSE06": {"100 T nm": 0.6, "1000 T nm": 15.0}, "r²SCAN with spin–orbit coupling": {"100 T nm": 0.58, "1000 T nm": 20.0}}, "in_r²SCAN_at_100_T_nm": {"field along x": {"current along x": 0.78, "current along y": 2.3, "current along z": 0.065}, "field along y": {"current along x": 2.3, "current along y": 0.78, "current along z": 0.065}, "field along z": {"current along x": 0.057, "current along y": 0.057, "current along z": 0.0}}}, "Fermi_surface": {"r²SCAN": {"rho_lambda_1e-16_ohm_m2": {"along a": 510.0, "along c": 9.46, "mean": 27.4}, "mean_speed_1e5_m_s": 4.58, "ballistic_conductance_1e15_S_m2": {"(0001)": 0.538, "(10-10)": 0.0548, "(11-20)": 0.0559, "(10-11)": 0.467}}, "PBEsol": {"rho_lambda_1e-16_ohm_m2": {"along a": 483.0, "along c": 9.19, "mean": 26.5}, "mean_speed_1e5_m_s": 4.28, "ballistic_conductance_1e15_S_m2": {"(0001)": 0.554, "(10-10)": 0.0576, "(11-20)": 0.0585, "(10-11)": 0.481}}, "LAK": {"rho_lambda_1e-16_ohm_m2": {"along a": 389.0, "along c": 10.8, "mean": 30.6}, "mean_speed_1e5_m_s": 4.77, "ballistic_conductance_1e15_S_m2": {"(0001)": 0.476, "(10-10)": 0.0578, "(11-20)": 0.0583, "(10-11)": 0.413}}, "HSE06": {"rho_lambda_1e-16_ohm_m2": {"along a": 594.0, "along c": 12.2, "mean": 35.3}, "mean_speed_1e5_m_s": 6.2, "ballistic_conductance_1e15_S_m2": {"(0001)": 0.416, "(10-10)": 0.043, "(11-20)": 0.0438, "(10-11)": 0.361}}, "r²SCAN with spin–orbit coupling": {"rho_lambda_1e-16_ohm_m2": {"along a": 494.0, "along c": 9.51, "mean": 27.5}, "mean_speed_1e5_m_s": 4.53, "ballistic_conductance_1e15_S_m2": {"(0001)": 0.535, "(10-10)": 0.0549, "(11-20)": 0.056, "(10-11)": 0.464}}}, "at_0_K": {"Hall_coefficient_1e-10_m3_C": {"r²SCAN": {"equal_mean_free_paths": {"field along a": -0.151, "field along c": 30.2, "mean": 9.95}, "equal_relaxation_times": {"field along a": 2.04, "field along c": 40.2, "mean": 14.8}}}, "largest_change_of_a_component_with_finer_meshes_and_sheets_in_r²SCAN": {"equal_mean_free_paths": {"1e-10_m3_C": 0.04, "percent_of_the_largest_component": 0.1}, "equal_relaxation_times": {"1e-10_m3_C": 0.25, "percent_of_the_largest_component": 0.6}}}, "copper_calculated_likewise": {"Hall_coefficient_at_295_K_1e-10_m3_C": {"with_the_phonons'_scattering": {"r²SCAN": -0.399, "PBEsol": -0.389, "RPBE": -0.477}, "equal_mean_free_paths": {"r²SCAN": -0.357, "PBEsol": -0.358, "LAK": -0.35, "HSE06": -0.375}, "equal_relaxation_times": {"r²SCAN": -0.452, "PBEsol": -0.453, "LAK": -0.444, "HSE06": -0.472}}, "transverse_magnetoresistance_at_100_T_nm_percent": {"r²SCAN": 0.027, "PBEsol": 0.027, "LAK": 0.027, "HSE06": 0.028}}, "structure_in_r²SCAN": {"conventional_cell": {"lengths_A": [6.9592, 6.9592, 3.455], "angles_deg": [90.0, 90.0, 120.0]}, "primitive_vectors_A": [[6.9592, 0.0, 0.0], [-3.4796, 6.0269, 0.0], [0.0, 0.0, 3.455]], "fractional_sites": [["Sc", 0.4006, 0.0, 0.0], ["Sc", 0.0, 0.4006, 0.0], ["Sc", 0.5994, 0.5994, 0.0], ["Ru", 0.7475, 0.0, 0.5], ["Ru", 0.0, 0.7475, 0.5], ["Ru", 0.2525, 0.2525, 0.5], ["Ge", 0.0, 0.0, 0.0], ["Ge", 0.3333, 0.6667, 0.5], ["Ge", 0.6667, 0.3333, 0.5]]}, "notes_on_the_results": {"doubts": ["In HSE06 the program warned of a possible lower state, with a gap or unpaired spins, though true metals can get that warning too. None was searched for.", "The mean Hall coefficient's sign depends on the scattering: r²SCAN's for equal paths is the opposite of that for equal times, and so may be wrong.", "In r²SCAN its bands' parts of the mean Hall coefficient for equal paths nearly cancel, so unequal scattering could change even its sign.", "In r²SCAN its ρλ differs 54-fold between directions, so a polycrystal's Hall coefficient can lie far from this mean.", "In r²SCAN, PBEsol, LAK, HSE06 and r²SCAN with spin–orbit coupling it conducts so poorly in some direction that the Hall components with the current or the Hall voltage along it, and so their mean, may be numerically unsure."]}, "run_times": ["r²SCAN relaxation of the crystal, with a search for lower electronic states, in our DFT code (9 atoms): 82 s on 32 vCPUs (AMD EPYC).", "r²SCAN Fermi sheets at 295 K, with their orbits in a magnetic field, in our DFT code (9 atoms): 59 s on 16 vCPUs (AMD EPYC).", "r²SCAN Fermi sheets at 0 K, with their orbits in a magnetic field, in our DFT code, 2 runs (9 atoms): 32 to 52 s each on 16 vCPUs (Intel Xeon).", "PBEsol Fermi sheets at 295 K, with their orbits in a magnetic field, in our DFT code (9 atoms): 43 s on 16 vCPUs (AMD EPYC).", "LAK Fermi sheets at 295 K, with their orbits in a magnetic field, in our DFT code (9 atoms): 123 s on 16 vCPUs (Intel Xeon).", "HSE06 Fermi sheets at 295 K, with their orbits in a magnetic field, in our DFT code (9 atoms): 145 s on 16 vCPUs (Intel Xeon).", "r²SCAN with spin–orbit coupling Fermi sheets at 295 K, with their orbits in a magnetic field, in our DFT code (9 atoms): 173 s on 16 vCPUs (Intel Xeon).", "r²SCAN Fermi sheets at 295 K, for the sum over their triangles, in our DFT code, 2 runs (9 atoms): 83 to 185 s each on 16 vCPUs (Intel Xeon).", "PBEsol Fermi sheets at 295 K, for the sum over their triangles, in our DFT code (9 atoms): 64 s on 16 vCPUs (Intel Xeon).", "LAK Fermi sheets at 295 K, for the sum over their triangles, in our DFT code (9 atoms): 321 s on 16 vCPUs (Intel Xeon).", "HSE06 Fermi sheets at 295 K, for the sum over their triangles, in our DFT code (9 atoms): 336 s on 16 vCPUs (AMD EPYC).", "r²SCAN with spin–orbit coupling Fermi sheets at 295 K, for the sum over their triangles, in our DFT code, 2 runs (9 atoms): 357 to 453 s each on 16 vCPUs (Intel Xeon).", "r²SCAN Fermi sheets at 0 K, for the sum over their triangles, in our DFT code (9 atoms): 48 s on 16 vCPUs (Intel Xeon)."]}